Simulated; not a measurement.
{"formula": "Nb3Mn8Ga", "space_group": "R3m", "property": "altermagnetism and spin splitting", "method": {"name": "r²SCAN", "program": "dft", "known_error": "Its classing of a given order agreed with a second analysis for all 137 antiferromagnets in our tests, so it is as sure as the calculated order and structure."}, "notes": ["The remaining notes are on the crystal's structure and ground state.", "r²SCAN can give a metal moments that are too large, or that the real one lacks, and can choose the wrong order."], "caution": "The crystal's structure or ground state is in some doubt; see the notes after the results.", "values": {"is_altermagnet": false, "largest_spin_moment_within_a_sphere_μB": 2.98}, "structure": {"cell": {"a": 5.006, "c": 23.681}, "sites": [["Nb", "3a", 0, 0, 0], ["Nb", "3a", 0, 0, 0.123], ["Nb", "3a", 0, 0, 0.4953], ["Mn", "3a", 0, 0, 0.3086], ["Mn", "3a", 0, 0, 0.809], ["Mn", "9b", 0.164, 0.836, 0.8933], ["Mn", "9b", 0.168, 0.832, 0.3921], ["Ga", "3a", 0, 0, 0.6204]], "relaxed_in": "r²SCAN", "starting_structure": "a calculated one from the Alexandria database"}, "ground_state": {"method": "r²SCAN", "program": "dft", "energy_above_hull_meV_per_atom": 95, "magnetic_order": "antiferromagnetic"}, "notes_on_the_results": {"notes": ["In the calculated order, spins are opposed in all of the Mn1–Mn3 pairs at 2.43 Å and in 2/3 of the Mn2–Mn4 pairs at 2.44 Å. An element's sites are numbered as they come in the structure. The real crystal's pattern can be another.", "It isn't an altermagnet, since a translation takes one spin's atoms to the other's, which makes the two spins' bands the same at every k-point. None of the orders that were searched is one.", "The remaining notes are on the crystal's structure and ground state.", "Another structure of this formula, one built by analogy with a form of Nb₃Mn₈Al, in space group P3m1, lies 29 meV per atom below the crystal.", "In its magnetic order, a distortion strains the crystal by up to 1.6% and shifts atoms by up to 0.09 Å, which is averaged out in the structure that is given."]}}